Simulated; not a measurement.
{"material": "amorphous Zr₀.₆Sc₀.₄O₁.₈ on InAs", "family": "amorphous insulators on silicon, germanium and other cubic channels", "design": {"channel": "InAs", "host": "Zr", "guest": "Sc", "share": 0.4, "nitrogen": 0}, "what": "one periodic stack of amorphous Zr₀.₆Sc₀.₄O₁.₈ and InAs(001), with two interfaces", "formula": "In48Sc22Zr33As40O111", "method": "A stack is periodic, with two abrupt interfaces on InAs(001), and has no native oxide, interlayer, hydrogen or fixed charge. Both of the channel's faces end in In. The insulator has just enough extra anions to take the electrons of the faces' cut bonds. The insulator was melted and quenched between the faces by the learned potential PET-MAD, with every mass set to 25 u, under restraints that keep the channel whole, its back bonds free of anions, the anions apart and the film unpolarised. Then r²SCAN relaxed it for up to about eight steps at one k-point, with the channel's inner planes held, and lined up the two sides by the potentials at their atoms. The insulator's edges are medians over 6 cells of the glass alone, which PET-MAD quenched and r²SCAN relaxed. They are from PBE0 with 1/ε∞ of exact exchange, in one snapshot of PET-MAD's zero-point and 300 K vibrations. The channel's edges are HSE06's at r²SCAN's lattice, with the valence edge raised as spin–orbit coupling raises r²SCAN's. The code is our DFT code, but for the channel's lattice and spin–orbit shift and the glass's ε∞, which are VASP's.", "check_against_measurements": {"summary": "This method failed its check, against internal photoemission from one group on 12 channels and photoemission from seven groups on silicon. Between channels, a change in the insulator's conduction edge over the channel's valence edge was 0.68 eV off (root mean square), where 0.5 was allowed and predicting no change gives 0.70. A change of insulator was 0.69 eV off for electrons, against 0.64, and 0.87 for holes, against 0.92. Without silica, both were about twice as far off as predicting no change. Against internal photoemission, the conduction edges of insulators other than silica lay 0.5 eV too low on silicon, on average, and 0.5 eV too high on germanium. Barriers for holes were 0.7 eV too high on average, and Al₂O₃'s and HfO₂'s on silicon 0.9 to 2.3 eV too high. Nine of the alloy channels weren't compared, SiGe among them. The channel's gap, which the barrier for electrons subtracts, is unchecked, as are the density, the permittivity and the bonds.", "properties": {}}, "caveats": ["The potential feels no long-range field, and it sets where the ions near the interface end up, and so the interface's dipole. Melting eight pairs again in r²SCAN moved their mean barriers by up to 0.7 eV, and the standard errors leave that out.", "A stack has a gap if r²SCAN gives it over 0.3 eV at its one k-point. The others are averaged in, and the mean is unsound if they are the majority.", "By our own rule, a cell is partly crystallised if its cations' strongest Bragg peak is over half a perfect crystal's. Glassy ones have 0.15 to 0.4 of it, and some lie between.", "The hybrid's gaps of these glasses can miss those of real films by about 2 eV either way. Silica's is 9.9 eV against a measured 8.9 (Afanas'ev and Stesmans, 2000)."], "this_stack": {"electron_barrier_ev": 3.233, "hole_barrier_ev": 2.224, "r2scan_gap_at_one_k_point_ev": 1.225}, "mean_of_all_stacks": {"electron_barrier_ev": 3.135, "hole_barrier_ev": 2.322, "percent_with_a_gap": 100.0}, "partly_crystallised": false, "strongest_bragg_peak_of_the_cations": 0.33, "mean_atom_of_the_channel_faces": {"bonds_to_insulator_anions": 2.188, "bonds_to_insulator_cations": 0.312, "bonds_along_the_face": 0.125, "share_with_under_four_bonds": 0.0}, "largest_force_left_ev_angstrom": 0.03, "quench_ps": 13.8, "structure_from_learned_potential": {"lattice_angstrom": [[12.219, 0.0, 0.0], [0.0, 12.219, 0.0], [0.0, 0.0, 32.851]], "sites_fractional": [["In", 0.0043, 0.9922, 0.4495], ["In", 0.276, 0.2888, 0.4644], ["In", 0.0019, 0.5127, 0.4556], ["In", 0.2537, 0.7656, 0.4909], ["In", 0.4731, 0.9742, 0.4641], ["In", 0.7914, 0.2662, 0.4736], ["In", 0.512, 0.4922, 0.4611], ["In", 0.7691, 0.7924, 0.4638], ["As", 0.1382, 0.3872, 0.4162], ["As", 0.3778, 0.1328, 0.4209], ["As", 0.1485, 0.862, 0.4201], ["As", 0.3752, 0.636, 0.4267], ["As", 0.644, 0.3651, 0.4223], ["As", 0.8733, 0.1332, 0.4167], ["As", 0.6193, 0.8799, 0.4166], ["As", 0.871, 0.6439, 0.4178], ["In", 0.0054, 0.2558, 0.3719], ["In", 0.2538, 0.0037, 0.3728], ["In", 0.009, 0.7575, 0.3716], ["In", 0.2649, 0.515, 0.3721], ["In", 0.5062, 0.2511, 0.373], ["In", 0.7486, 0.004, 0.3711], ["In", 0.496, 0.7455, 0.3727], ["In", 0.7521, 0.5028, 0.3728], ["As", 0.125, 0.125, 0.3254], ["As", 0.375, 0.375, 0.3254], ["As", 0.125, 0.625, 0.3254], ["As", 0.375, 0.875, 0.3254], ["As", 0.625, 0.125, 0.3254], ["As", 0.875, 0.375, 0.3254], ["As", 0.625, 0.625, 0.3254], ["As", 0.875, 0.875, 0.3254], ["In", 0.0, 0.0, 0.279], ["In", 0.25, 0.25, 0.279], ["In", 0.0, 0.5, 0.279], ["In", 0.25, 0.75, 0.279], ["In", 0.5, 0.0, 0.279], ["In", 0.75, 0.25, 0.279], ["In", 0.5, 0.5, 0.279], ["In", 0.75, 0.75, 0.279], ["As", 0.125, 0.375, 0.2325], ["As", 0.375, 0.125, 0.2325], ["As", 0.125, 0.875, 0.2325], ["As", 0.375, 0.625, 0.2325], ["As", 0.625, 0.375, 0.2325], ["As", 0.875, 0.125, 0.2325], ["As", 0.625, 0.875, 0.2325], ["As", 0.875, 0.625, 0.2325], ["In", 0.0, 0.25, 0.186], ["In", 0.25, 0.0, 0.186], ["In", 0.0, 0.75, 0.186], ["In", 0.25, 0.5, 0.186], ["In", 0.5, 0.25, 0.186], ["In", 0.75, 0.0, 0.186], ["In", 0.5, 0.75, 0.186], ["In", 0.75, 0.5, 0.186], ["As", 0.125, 0.125, 0.1395], ["As", 0.375, 0.375, 0.1395], ["As", 0.125, 0.625, 0.1395], ["As", 0.375, 0.875, 0.1395], ["As", 0.625, 0.125, 0.1395], ["As", 0.875, 0.375, 0.1395], ["As", 0.625, 0.625, 0.1395], ["As", 0.875, 0.875, 0.1395], ["In", 0.005, 0.9999, 0.093], ["In", 0.2401, 0.2579, 0.0911], ["In", 0.997, 0.5045, 0.09], ["In", 0.2441, 0.7538, 0.093], ["In", 0.4989, 0.0056, 0.0935], ["In", 0.7489, 0.2509, 0.091], ["In", 0.4955, 0.509, 0.0921], ["In", 0.7537, 0.7424, 0.0932], ["As", 0.1303, 0.3875, 0.0379], ["As", 0.3796, 0.143, 0.0436], ["As", 0.138, 0.8903, 0.0452], ["As", 0.3757, 0.6421, 0.0436], ["As", 0.6354, 0.3971, 0.046], ["As", 0.8877, 0.1298, 0.0444], ["As", 0.6318, 0.8802, 0.0513], ["As", 0.8641, 0.6195, 0.041], ["In", 0.9551, 0.3058, 0.9978], ["In", 0.3069, 0.9978, 0.9932], ["In", 0.9948, 0.7646, 0.0071], ["In", 0.2738, 0.5098, 0.9894], ["In", 0.4913, 0.2948, 0.003], ["In", 0.7802, 0.9753, 0.0041], ["In", 0.4927, 0.795, 0.9989], ["In", 0.76, 0.478, 0.9801], ["O", 0.8493, 0.6174, 0.6673], ["O", 0.0851, 0.5846, 0.8604], ["O", 0.9921, 0.5036, 0.5951], ["O", 0.8658, 0.2203, 0.7222], ["O", 0.5324, 0.9793, 0.5239], ["O", 0.7588, 0.9162, 0.8989], ["Sc", 0.7692, 0.0972, 0.7047], ["Zr", 0.371, 0.469, 0.7374], ["Sc", 0.3404, 0.9011, 0.6875], ["Sc", 0.5826, 0.0532, 0.6504], ["O", 0.2875, 0.3999, 0.5765], ["O", 0.9811, 0.8802, 0.7285], ["O", 0.8001, 0.2569, 0.5376], ["Sc", 0.4579, 0.6742, 0.6972], ["Sc", 0.3885, 0.8292, 0.8405], ["O", 0.1613, 0.1597, 0.6883], ["Sc", 0.2705, 0.5839, 0.8655], ["O", 0.9229, 0.4143, 0.6915], ["O", 0.8781, 0.5051, 0.8365], ["Zr", 0.8953, 0.9599, 0.6292], ["Sc", 0.9289, 0.97, 0.5377], ["Zr", 0.3857, 0.9795, 0.5593], ["Zr", 0.4123, 0.2713, 0.549], ["O", 0.4447, 0.5827, 0.879], ["Zr", 0.9445, 0.1705, 0.7737], ["O", 0.3185, 0.8516, 0.5857], ["O", 0.0016, 0.2865, 0.8181], ["Zr", 0.8783, 0.8755, 0.7763], ["O", 0.4632, 0.9572, 0.9674], ["O", 0.0752, 0.7621, 0.8021], ["O", 0.4026, 0.0028, 0.8379], ["O", 0.0635, 0.6238, 0.698], ["O", 0.6393, 0.5286, 0.9325], ["Sc", 0.5531, 0.0621, 0.8254], ["O", 0.3894, 0.1346, 0.5871], ["Zr", 0.7079, 0.6277, 0.553], ["Zr", 0.8504, 0.7855, 0.9139], ["O", 0.8811, 0.6147, 0.9126], ["O", 0.4366, 0.5854, 0.5987], ["O", 0.6246, 0.0949, 0.8853], ["O", 0.9907, 0.8726, 0.5804], ["O", 0.0516, 0.2889, 0.74], ["Sc", 0.4984, 0.4253, 0.9186], ["O", 0.7874, 0.9636, 0.5715], ["Zr", 0.1147, 0.1591, 0.5497], ["O", 0.3909, 0.3943, 0.497], ["Zr", 0.6446, 0.8932, 0.5607], ["O", 0.6932, 0.9672, 0.8252], ["O", 0.7695, 0.4764, 0.5371], ["O", 0.2471, 0.2185, 0.8056], ["O", 0.2243, 0.9051, 0.9534], ["O", 0.3826, 0.2915, 0.7382], ["Zr", 0.2865, 0.1494, 0.6399], ["Sc", 0.6798, 0.8018, 0.8345], ["Zr", 0.0205, 0.6717, 0.5587], ["O", 0.036, 0.0709, 0.5055], ["O", 0.6114, 0.1657, 0.7005], ["O", 0.7946, 0.3015, 0.9724], ["O", 0.6497, 0.757, 0.5933], ["O", 0.2182, 0.5585, 0.9282], ["Sc", 0.9368, 0.7336, 0.6949], ["Sc", 0.8828, 0.2948, 0.8633], ["O", 0.9582, 0.0723, 0.6746], ["O", 0.9662, 0.0901, 0.5829], ["O", 0.85, 0.7599, 0.8322], ["O", 0.7387, 0.3344, 0.6113], ["O", 0.3179, 0.6513, 0.5339], ["O", 0.5699, 0.2898, 0.9461], ["O", 0.3958, 0.7203, 0.95], ["O", 0.7653, 0.0892, 0.6389], ["O", 0.5417, 0.0104, 0.764], ["Zr", 0.7072, 0.2125, 0.9295], ["Zr", 0.0821, 0.4252, 0.8333], ["O", 0.1462, 0.7192, 0.6078], ["O", 0.2409, 0.5353, 0.6338], ["Sc", 0.2247, 0.7461, 0.7677], ["O", 0.2061, 0.02, 0.568], ["O", 0.6891, 0.0657, 0.9613], ["O", 0.8625, 0.6886, 0.5512], ["O", 0.8993, 0.6997, 0.7548], ["O", 0.4883, 0.5976, 0.7505], ["O", 0.9988, 0.8301, 0.896], ["O", 0.4272, 0.0568, 0.6767], ["Zr", 0.5971, 0.865, 0.7348], ["O", 0.9168, 0.3781, 0.4778], ["O", 0.8683, 0.8466, 0.9726], ["Zr", 0.2146, 0.2351, 0.7422], ["Sc", 0.314, 0.6898, 0.5947], ["O", 0.3423, 0.7502, 0.6573], ["Zr", 0.4764, 0.1444, 0.7351], ["O", 0.1096, 0.7694, 0.5239], ["Zr", 0.9502, 0.6402, 0.8078], ["O", 0.4425, 0.3285, 0.8764], ["O", 0.4919, 0.1977, 0.7995], ["O", 0.2154, 0.4113, 0.7409], ["O", 0.946, 0.4625, 0.9683], ["Sc", 0.2041, 0.659, 0.6715], ["O", 0.7204, 0.8191, 0.77], ["O", 0.6204, 0.8021, 0.9541], ["O", 0.2593, 0.8768, 0.8025], ["O", 0.0595, 0.318, 0.5509], ["O", 0.5303, 0.9609, 0.601], ["O", 0.087, 0.0809, 0.7603], ["O", 0.8389, 0.0301, 0.7557], ["O", 0.8812, 0.9077, 0.4834], ["O", 0.3272, 0.6693, 0.8145], ["Zr", 0.0948, 0.9851, 0.703], ["Zr", 0.0578, 0.4657, 0.7195], ["O", 0.5642, 0.5498, 0.5198], ["O", 0.1167, 0.3745, 0.6665], ["O", 0.8277, 0.8324, 0.6559], ["O", 0.7465, 0.3641, 0.8875], ["Zr", 0.1497, 0.8903, 0.603], ["O", 0.2436, 0.4308, 0.8421], ["O", 0.6451, 0.5625, 0.8301], ["O", 0.7184, 0.562, 0.6098], ["O", 0.0431, 0.5137, 0.7803], ["Sc", 0.851, 0.4682, 0.6365], ["O", 0.9459, 0.2982, 0.6238], ["Sc", 0.6609, 0.3629, 0.5604], ["O", 0.6753, 0.7747, 0.5158], ["O", 0.2391, 0.7726, 0.8786], ["O", 0.0144, 0.394, 0.8903], ["Zr", 0.2644, 0.0455, 0.8072], ["O", 0.4285, 0.4482, 0.7963], ["O", 0.7016, 0.7033, 0.8865], ["O", 0.2042, 0.8538, 0.7184], ["O", 0.4398, 0.5027, 0.6828], ["O", 0.8263, 0.1765, 0.8209], ["O", 0.9408, 0.9614, 0.8277], ["O", 0.0422, 0.8865, 0.6534], ["Zr", 0.0306, 0.542, 0.9224], ["Zr", 0.1272, 0.3924, 0.6049], ["Zr", 0.388, 0.4408, 0.6291], ["O", 0.3431, 0.9111, 0.5005], ["Zr", 0.0946, 0.8703, 0.8498], ["O", 0.3117, 0.082, 0.7466], ["O", 0.6552, 0.9588, 0.6911], ["O", 0.5206, 0.8471, 0.8838], ["Zr", 0.4963, 0.6026, 0.8107], ["Sc", 0.4143, 0.5228, 0.5428], ["O", 0.1527, 0.0185, 0.8502], ["Zr", 0.5912, 0.9548, 0.9258], ["Sc", 0.9275, 0.4168, 0.5374], ["Zr", 0.9956, 0.2486, 0.6791], ["O", 0.5591, 0.2512, 0.5292], ["O", 0.2823, 0.6236, 0.7256], ["Zr", 0.8127, 0.0402, 0.8571], ["O", 0.2247, 0.9825, 0.6516], ["O", 0.4368, 0.8235, 0.7271], ["O", 0.6081, 0.7313, 0.6907], ["O", 0.0258, 0.5484, 0.5169], ["Zr", 0.7514, 0.5336, 0.8748], ["O", 0.357, 0.2883, 0.6527], ["O", 0.4955, 0.3863, 0.5834], ["O", 0.4024, 0.415, 0.9687], ["O", 0.8511, 0.1622, 0.8996], ["Sc", 0.8329, 0.2036, 0.5964], ["Zr", 0.3826, 0.312, 0.8234], ["O", 0.2633, 0.2061, 0.5196], ["Sc", 0.5495, 0.695, 0.9142], ["O", 0.526, 0.7699, 0.8103], ["Zr", 0.2337, 0.7527, 0.9389], ["Sc", 0.7186, 0.7017, 0.6467], ["O", 0.1679, 0.2202, 0.607], ["O", 0.0823, 0.6868, 0.96]]}, "structure_after_r2scan": {"lattice_angstrom": [[12.219, 0.0, 0.0], [0.0, 12.219, 0.0], [0.0, 0.0, 32.851]], "sites_fractional": [["In", 0.9982, 0.9809, 0.4506], ["In", 0.2639, 0.2774, 0.4668], ["In", 0.9921, 0.5, 0.4559], ["In", 0.2432, 0.7551, 0.4937], ["In", 0.4617, 0.9672, 0.4658], ["In", 0.7805, 0.2556, 0.4737], ["In", 0.5026, 0.4786, 0.464], ["In", 0.7602, 0.7836, 0.464], ["As", 0.1339, 0.3811, 0.4167], ["As", 0.3713, 0.1273, 0.422], ["As", 0.145, 0.8542, 0.4209], ["As", 0.3727, 0.63, 0.4288], ["As", 0.6379, 0.36, 0.4224], ["As", 0.8714, 0.1261, 0.4173], ["As", 0.6127, 0.8779, 0.4175], ["As", 0.8664, 0.6374, 0.4183], ["In", 0.0012, 0.2513, 0.3726], ["In", 0.2488, 0.9985, 0.3735], ["In", 0.0046, 0.7529, 0.3723], ["In", 0.2621, 0.5117, 0.3735], ["In", 0.501, 0.2464, 0.3738], ["In", 0.7448, 1.0, 0.3719], ["In", 0.4926, 0.7413, 0.3738], ["In", 0.7472, 0.4984, 0.3734], ["As", 0.125, 0.125, 0.3254], ["As", 0.375, 0.375, 0.3254], ["As", 0.125, 0.625, 0.3254], ["As", 0.375, 0.875, 0.3254], ["As", 0.625, 0.125, 0.3254], ["As", 0.875, 0.375, 0.3254], ["As", 0.625, 0.625, 0.3254], ["As", 0.875, 0.875, 0.3254], ["In", 0.0, 0.0, 0.279], ["In", 0.25, 0.25, 0.279], ["In", 0.0, 0.5, 0.279], ["In", 0.25, 0.75, 0.279], ["In", 0.5, 0.0, 0.279], ["In", 0.75, 0.25, 0.279], ["In", 0.5, 0.5, 0.279], ["In", 0.75, 0.75, 0.279], ["As", 0.125, 0.375, 0.2325], ["As", 0.375, 0.125, 0.2325], ["As", 0.125, 0.875, 0.2325], ["As", 0.375, 0.625, 0.2325], ["As", 0.625, 0.375, 0.2325], ["As", 0.875, 0.125, 0.2325], ["As", 0.625, 0.875, 0.2325], ["As", 0.875, 0.625, 0.2325], ["In", 0.0, 0.25, 0.186], ["In", 0.25, 0.0, 0.186], ["In", 0.0, 0.75, 0.186], ["In", 0.25, 0.5, 0.186], ["In", 0.5, 0.25, 0.186], ["In", 0.75, 0.0, 0.186], ["In", 0.5, 0.75, 0.186], ["In", 0.75, 0.5, 0.186], ["As", 0.125, 0.125, 0.1395], ["As", 0.375, 0.375, 0.1395], ["As", 0.125, 0.625, 0.1395], ["As", 0.375, 0.875, 0.1395], ["As", 0.625, 0.125, 0.1395], ["As", 0.875, 0.375, 0.1395], ["As", 0.625, 0.625, 0.1395], ["As", 0.875, 0.875, 0.1395], ["In", 0.0063, 0.9976, 0.0928], ["In", 0.2416, 0.255, 0.0905], ["In", 0.9975, 0.5031, 0.0893], ["In", 0.2451, 0.7516, 0.0928], ["In", 0.5011, 0.0029, 0.0926], ["In", 0.751, 0.2463, 0.091], ["In", 0.4978, 0.5058, 0.0921], ["In", 0.7556, 0.7403, 0.0932], ["As", 0.1225, 0.3764, 0.038], ["As", 0.3742, 0.1308, 0.0428], ["As", 0.1324, 0.8812, 0.0441], ["As", 0.3685, 0.6282, 0.0442], ["As", 0.6338, 0.3886, 0.0457], ["As", 0.8801, 0.1151, 0.0435], ["As", 0.6252, 0.8684, 0.0511], ["As", 0.8563, 0.6088, 0.0416], ["In", 0.9449, 0.2863, 0.9976], ["In", 0.2974, 0.9798, 0.9936], ["In", 0.9869, 0.7511, 0.0067], ["In", 0.2649, 0.4941, 0.9902], ["In", 0.4866, 0.2826, 0.0039], ["In", 0.7742, 0.9551, 0.003], ["In", 0.4824, 0.776, 0.9998], ["In", 0.7491, 0.4529, 0.9782], ["O", 0.8329, 0.6035, 0.6676], ["O", 0.0722, 0.5634, 0.8637], ["O", 0.9798, 0.4888, 0.5955], ["O", 0.8455, 0.1969, 0.7182], ["O", 0.5224, 0.9656, 0.5249], ["O", 0.7425, 0.8882, 0.898], ["Sc", 0.7375, 0.0803, 0.7047], ["Zr", 0.3493, 0.4393, 0.739], ["Sc", 0.3179, 0.8784, 0.6927], ["Sc", 0.5567, 0.0327, 0.6504], ["O", 0.2756, 0.3859, 0.5761], ["O", 0.9552, 0.8675, 0.7306], ["O", 0.7851, 0.2463, 0.5373], ["Sc", 0.436, 0.6467, 0.6999], ["Sc", 0.3785, 0.7966, 0.8435], ["O", 0.1465, 0.1435, 0.6888], ["Sc", 0.252, 0.5601, 0.8673], ["O", 0.9023, 0.3973, 0.6922], ["O", 0.8668, 0.4914, 0.8374], ["Zr", 0.8781, 0.9402, 0.6302], ["Sc", 0.9171, 0.9607, 0.5383], ["Zr", 0.376, 0.9638, 0.5616], ["Zr", 0.4004, 0.255, 0.5504], ["O", 0.4298, 0.5532, 0.8814], ["Zr", 0.9182, 0.1545, 0.7721], ["O", 0.2999, 0.8366, 0.5863], ["O", 0.9789, 0.2693, 0.8175], ["Zr", 0.8501, 0.8623, 0.7774], ["O", 0.4525, 0.9346, 0.9681], ["O", 0.0694, 0.7375, 0.8033], ["O", 0.4048, 0.9651, 0.8434], ["O", 0.0441, 0.6043, 0.6991], ["O", 0.6279, 0.5045, 0.9327], ["Sc", 0.5415, 0.0403, 0.8263], ["O", 0.3836, 0.1181, 0.5879], ["Zr", 0.6992, 0.6137, 0.5538], ["Zr", 0.8444, 0.7622, 0.9116], ["O", 0.8713, 0.5947, 0.9149], ["O", 0.4202, 0.5669, 0.6012], ["O", 0.6138, 0.0707, 0.8859], ["O", 0.9816, 0.8704, 0.5827], ["O", 0.0267, 0.2708, 0.7396], ["Sc", 0.4812, 0.403, 0.918], ["O", 0.775, 0.9465, 0.5723], ["Zr", 0.0983, 0.1473, 0.5523], ["O", 0.3793, 0.3824, 0.4976], ["Zr", 0.6334, 0.8755, 0.5604], ["O", 0.6834, 0.9456, 0.8247], ["O", 0.7622, 0.4649, 0.5375], ["O", 0.2195, 0.1898, 0.807], ["O", 0.216, 0.8869, 0.9529], ["O", 0.3569, 0.2616, 0.7367], ["Zr", 0.2601, 0.1249, 0.638], ["Sc", 0.6614, 0.7822, 0.8378], ["Zr", 0.0106, 0.6536, 0.5593], ["O", 0.0341, 0.0517, 0.507], ["O", 0.5825, 0.1459, 0.7005], ["O", 0.7821, 0.2765, 0.9731], ["O", 0.6363, 0.7412, 0.5937], ["O", 0.2043, 0.5341, 0.9299], ["Sc", 0.9221, 0.721, 0.6946], ["Sc", 0.8716, 0.2663, 0.8657], ["O", 0.9534, 0.051, 0.6702], ["O", 0.9461, 0.0865, 0.5797], ["O", 0.8344, 0.7446, 0.8341], ["O", 0.7223, 0.3217, 0.6106], ["O", 0.3068, 0.6386, 0.5357], ["O", 0.5583, 0.2691, 0.9462], ["O", 0.3834, 0.6977, 0.951], ["O", 0.7461, 0.0708, 0.6402], ["O", 0.5238, 0.9893, 0.7646], ["Zr", 0.6947, 0.1892, 0.9305], ["Zr", 0.0572, 0.408, 0.8335], ["O", 0.1323, 0.7001, 0.6085], ["O", 0.2239, 0.5138, 0.6351], ["Sc", 0.2167, 0.7227, 0.7695], ["O", 0.1953, 0.018, 0.5793], ["O", 0.6781, 0.041, 0.9615], ["O", 0.8537, 0.6776, 0.5543], ["O", 0.8814, 0.6875, 0.7561], ["O", 0.4686, 0.5663, 0.7527], ["O", 0.9922, 0.8101, 0.8947], ["O", 0.4039, 0.0313, 0.678], ["Zr", 0.5757, 0.8408, 0.735], ["O", 0.9077, 0.3654, 0.4777], ["O", 0.8623, 0.8296, 0.9703], ["Zr", 0.1869, 0.2098, 0.7447], ["Sc", 0.3013, 0.6747, 0.5971], ["O", 0.3232, 0.731, 0.6599], ["Zr", 0.4464, 0.1166, 0.7344], ["O", 0.0966, 0.7562, 0.5249], ["Zr", 0.9359, 0.6277, 0.8073], ["O", 0.4128, 0.2997, 0.8804], ["O", 0.4376, 0.1554, 0.8035], ["O", 0.193, 0.3861, 0.7452], ["O", 0.9301, 0.4422, 0.9702], ["Sc", 0.1841, 0.6383, 0.6729], ["O", 0.6963, 0.7971, 0.7713], ["O", 0.6094, 0.7765, 0.9557], ["O", 0.2553, 0.854, 0.8045], ["O", 0.0504, 0.3062, 0.5511], ["O", 0.5136, 0.9381, 0.6011], ["O", 0.054, 0.0663, 0.7573], ["O", 0.81, 0.0155, 0.7557], ["O", 0.8705, 0.9001, 0.4834], ["O", 0.3133, 0.6386, 0.8164], ["Zr", 0.0731, 0.9632, 0.7052], ["Zr", 0.0365, 0.4458, 0.7205], ["O", 0.5545, 0.5277, 0.5234], ["O", 0.0972, 0.36, 0.668], ["O", 0.8058, 0.8181, 0.6576], ["O", 0.7369, 0.3369, 0.8893], ["Zr", 0.135, 0.8719, 0.6074], ["O", 0.22, 0.4069, 0.8433], ["O", 0.6239, 0.5122, 0.8334], ["O", 0.7035, 0.5462, 0.6101], ["O", 0.0235, 0.498, 0.7811], ["Sc", 0.8344, 0.4511, 0.6371], ["O", 0.9254, 0.2844, 0.6241], ["Sc", 0.6457, 0.3544, 0.5594], ["O", 0.6659, 0.7587, 0.5157], ["O", 0.2299, 0.748, 0.8794], ["O", 0.9973, 0.3726, 0.8916], ["Zr", 0.2762, 0.0235, 0.8105], ["O", 0.4091, 0.4133, 0.7976], ["O", 0.689, 0.6737, 0.8858], ["O", 0.1819, 0.8268, 0.7214], ["O", 0.419, 0.4762, 0.6849], ["O", 0.8071, 0.1534, 0.8228], ["O", 0.9287, 0.9428, 0.8274], ["O", 0.0224, 0.8509, 0.6571], ["Zr", 0.02, 0.521, 0.9239], ["Zr", 0.1143, 0.3817, 0.6066], ["Zr", 0.3727, 0.4184, 0.6302], ["O", 0.3315, 0.9018, 0.5025], ["Zr", 0.0867, 0.8541, 0.8483], ["O", 0.2858, 0.0476, 0.7477], ["O", 0.6279, 0.9377, 0.6908], ["O", 0.5162, 0.8162, 0.885], ["Zr", 0.4804, 0.5673, 0.8129], ["Sc", 0.3986, 0.5065, 0.545], ["O", 0.155, 0.9973, 0.8504], ["Zr", 0.5808, 0.9291, 0.9264], ["Sc", 0.9168, 0.4011, 0.5378], ["Zr", 0.98, 0.2296, 0.6778], ["O", 0.5454, 0.2406, 0.5283], ["O", 0.2651, 0.598, 0.7264], ["Zr", 0.8004, 0.0172, 0.8585], ["O", 0.2023, 0.9591, 0.6566], ["O", 0.4142, 0.7956, 0.7316], ["O", 0.5855, 0.7086, 0.6921], ["O", 0.0153, 0.5333, 0.5172], ["Zr", 0.7377, 0.5061, 0.875], ["O", 0.3371, 0.2639, 0.6492], ["O", 0.4829, 0.3687, 0.5851], ["O", 0.3952, 0.4012, 0.9704], ["O", 0.841, 0.1349, 0.9016], ["Sc", 0.812, 0.1886, 0.5967], ["Zr", 0.347, 0.2893, 0.8281], ["O", 0.2514, 0.1911, 0.5213], ["Sc", 0.5408, 0.6666, 0.9163], ["O", 0.514, 0.732, 0.8141], ["Zr", 0.2234, 0.7342, 0.9396], ["Sc", 0.6998, 0.6836, 0.648], ["O", 0.1431, 0.2103, 0.6101], ["O", 0.0735, 0.6682, 0.9612]]}, "definitions": "The barrier for holes is the channel's valence edge less the insulator's, and that for electrons is the insulator's conduction edge less the channel's. By our own rule, the glass's valence edge passes over one filled level for every 20 anions, which in oxides usually puts it 0.2 to 0.7 eV under the highest, and with nitrogen can put it further. Its conduction edge passes over up to as many empty levels that are spread over fewer than ten atoms.", "run_times": ["r²SCAN and HSE06 on the channel's crystal in our DFT code (8 atoms): 52 s on 16 vCPUs (AMD EPYC).", "melt, quench and vibrations of the glass with PET-MAD, 6 runs (98 atoms): 1,811 to 2,428 s each on 4 vCPUs (AMD EPYC).", "r²SCAN relaxation of the glass in our DFT code, 6 runs (98 atoms): 125 to 551 s each on 16 vCPUs (AMD EPYC, Intel Xeon).", "levels of the glass in our DFT code, once with HSE06 and twice with dielectric-dependent PBE0, 6 runs (98 atoms): 196 to 336 s each on 16 vCPUs (AMD EPYC, Intel Xeon).", "melt and quench of the insulator on the channel with PET-MAD, 10 runs (254 atoms): 724 to 1,426 s each on 16 vCPUs (AMD EPYC, Intel Xeon).", "r²SCAN relaxation of the stack in our DFT code, 10 runs (254 atoms): 342 to 1,064 s each on 16 vCPUs (AMD EPYC, Intel Xeon)."]}